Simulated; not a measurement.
{"formula": "Cu2InS3", "space_group": "Cc", "property": "Bader charges", "method": {"name": "r²SCAN, with Bader's analysis of the density", "program": "our DFT code", "known_error": "In our tests on over 100 crystals, our DFT code's and VASP's mean charges of an element differed by 0.01 e in the median, and by about 0.3 e at most, in perchlorates, where our DFT code's match a calculation with all the electrons."}, "notes": ["Sites are numbered by element in the order of the structure's list, and are given only where an element's atoms differ by 0.05 e or more.", "A Bader charge is not an oxidation state: in a salt it's usually smaller, and in an alloy it also counts how the atoms share the space.", "Our own script averages the atoms' charges, and gives any maximum of the density on a bond between two like atoms of a non-metal or metalloid to those atoms.", "Electrons between the atoms, as in an electride, count as an atom's unless the density has a maximum there."], "structure": {"cell": {"a": 6.645, "b": 11.49, "c": 6.598, "beta": 109.32}, "sites": [["Cu", "4a", 0, 0.0809, 0], ["Cu", "4a", 0.0132, 0.2457, 0.5015], ["In", "4a", 0.0154, 0.4081, 0.0115], ["S", "4a", 0.3698, 0.0927, 0.1112], ["S", "4a", 0.374, 0.2655, 0.6374], ["S", "4a", 0.4085, 0.4164, 0.1377]], "relaxed_in": "r²SCAN", "starting_structure": "a calculated one from the Alexandria database"}, "values": {"mean_charges_e": {"Cu": 0.6, "In": 1.31, "S": -0.84}, "charges_of_unlike_sites_e": {"S1": -0.88, "S2": -0.82, "S3": -0.81}, "mean_basin_volumes_Å3": {"Cu": 13.5, "In": 18.4, "S": 24.5}}, "ground_state": {"method": "r²SCAN", "program": "our DFT code", "energy_above_hull_meV_per_atom": 0, "magnetic_order": "none"}, "run_times": {"this_property": ["Our DFT code, r²SCAN single point with Bader charges (12 atoms, 448 k-points): 25 s on 16 vCPUs (AMD EPYC)."]}}